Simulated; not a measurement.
{"material": "amorphous SiO₂/largely crystalline HfO₂ with an oxide layer of 75% Sc and 25% Bi", "family": "dipole layers between amorphous silica and largely crystalline hafnia", "design": {"dopant": "Bi", "codopant": "Sc", "share": 75}, "added_cations_1e14_per_cm2": {"Bi": 1.81, "Sc": 5.44}, "method": "Learned potentials made this structure. NEP89 quenched the two films, and PET-MAD relaxed them, and then, with every mass set to 25 u, melted the middle of the stack at 5000 K, held it at 3200 K for 4.5 ps, cooled it to 1400 K in 9 ps and then to 100 K, and relaxed it. r²SCAN at 500 eV (PAW, Γ point, dipole correction) then relaxed it for up to 12 steps, towards 0.12 eV/Å. Atoms tagged 0 stayed where the potentials put them, and those tagged 2 moved as one body. The undoped stacks' and crystalline oxides' values were calculated beforehand in the DFT code, with the same PAW files. A threshold shift is the vacuum step of a blank, which is the same stack with a layer of HfO₂, less this stack's.", "check_against_measurements": "This method missed its check: for six elements, differences between mean shifts were 0.32 V off, where 0.25 was allowed and predicting no change gives 0.44. That supports a large change's direction, and not its size. The other quantities are unchecked. No measured shift was compared for Bi. Measured with Sc alone, in other stacks: −0.05 V for a whole film of its oxide, with fixed charge taken out (Adachi et al., ECS Transactions 11(4), 157, 2007).", "limits": "There is no silicon channel, gate metal or fixed charge, and the layer was put at the interface by hand. The potentials have no explicit long-range electrostatics. PET-MAD's energies favour large dipoles more than r²SCAN's do, so it probably exaggerates differences between layers. The slab's free faces can set its gap. The melt's height is fixed by an assumed volume for each oxide, which the added thickness mostly repeats.", "note": "This is one small glass. Its step scatters from glass to glass by 0.6 to 1.2 V, depending on the layer, so only the mean of many is a prediction. A state's shares are as the DFT code divides it among the atoms, and another division would give other shares.", "zero_of_the_shifts": "The blank only adds HfO₂ to HfO₂, which should shift nothing, yet its vacuum step lies 0.26 ± 0.05 V from that of the stack with no layer, for an unknown cause. So the zero of these shifts is unsure by about that much, and those from the blank were mostly more negative than the measured ones.", "threshold_shift_of_all_cells_V": {"mean": -0.292, "standard_error": 0.066, "cells": 126, "mean_from_the_stack_with_no_layer": -0.022}, "r2SCAN": {"vacuum_step_hafnia_less_silica_eV": -1.757, "slab_gap_eV": 3.68, "highest_filled_state_shares": {"O": 0.92, "Si": 0.02, "Hf": 0.01, "Sc": 0.03, "Bi": 0.02}, "lowest_empty_state_shares": {"O": 0.43, "Si": 0.04, "Hf": 0.03, "Sc": 0.05, "Bi": 0.45}, "threshold_shift_V": 0.375, "largest_force_left_eV_per_angstrom": 1.038, "dopants": {"Bi": {"effective_coordination_number": 4.4, "oxygen_bond_angstrom": 2.27, "share_of_its_oxygens_on_Si": 0.33, "share_of_its_oxygens_on_Hf": 0.78}, "Sc": {"effective_coordination_number": 4.88, "oxygen_bond_angstrom": 2.084, "share_of_its_oxygens_on_Si": 0.44, "share_of_its_oxygens_on_Hf": 0.6}}, "Si_O_Si_bridges": 41, "oxygens_on_one_Si": 14, "O_O_bonds": 0}, "structure_from_the_learned_potentials": {"cell_angstrom": [10.5, 10.5, 29.0], "elements": "O O O O O O O O Si O Si O O O Si O Si O O Si O Si O O Si Si Si O O O Si O O O Si O Si O O O Si O O O O O O O O Si Si Si Si O Si O O O O Si O O Si O Si O Si O O O Si Si Hf O O Hf Hf O O O O Hf O O O O O Hf O Hf O O O O Hf O O Hf O Hf O Hf O O O O O O Hf O O O O Hf Hf Hf O Hf O O Hf O O O Hf O Hf O O O Hf Hf O O Hf O Hf O O O Hf O Hf O O O O Sc Sc Sc O Bi O Sc Sc O O O O Sc O O Bi O", "tags": "00101010110110110010100000011110010101010110100010100010111100111010101121212222121221211112112121121212221122221211212211212212212211211112121111111111111111111111", "positions_angstrom": [[5.346, 7.885, 5.596], [6.791, 5.822, 5.997], [6.43, 8.087, 10.069], [0.037, 2.566, 6.812], [7.579, 6.469, 11.94], [3.437, 4.273, 8.231], [6.735, 2.81, 14.399], [1.665, 0.792, 5.844], [5.752, 4.028, 13.908], [8.4, 10.148, 10.109], [1.586, 2.216, 6.606], [7.219, 4.896, 9.953], [2.43, 8.194, 11.952], [2.336, 8.826, 7.342], [7.252, 0.614, 9.572], [1.698, 3.415, 10.084], [7.77, 0.373, 6.445], [4.191, 5.452, 5.973], [8.054, 3.698, 12.144], [1.474, 7.513, 7.819], [7.548, 2.086, 10.191], [8.383, 5.905, 6.266], [7.542, 0.557, 8.04], [5.347, 9.317, 7.793], [9.937, 8.491, 6.056], [5.214, 8.133, 8.907], [2.143, 9.734, 5.981], [0.7, 4.477, 12.533], [0.946, 10.44, 13.968], [3.892, 7.896, 9.843], [9.031, 10.131, 11.594], [5.153, 6.782, 7.992], [8.458, 3.424, 8.132], [3.715, 0.605, 12.026], [2.932, 2.97, 9.046], [5.934, 1.839, 12.117], [5.375, 6.476, 6.395], [5.694, 8.179, 12.701], [8.534, 5.994, 7.891], [2.153, 5.791, 10.887], [9.028, 3.075, 6.634], [8.576, 3.988, 16.18], [9.966, 4.875, 10.005], [8.937, 9.77, 6.146], [1.068, 3.757, 15.364], [9.098, 7.178, 5.52], [3.725, 9.862, 5.54], [1.899, 6.135, 7.039], [8.139, 8.908, 12.221], [8.52, 4.809, 9.002], [6.927, 7.96, 11.663], [2.922, 4.879, 6.8], [5.168, 9.394, 6.164], [10.449, 7.977, 7.511], [10.499, 10.474, 15.233], [0.84, 8.941, 5.277], [5.752, 4.642, 12.328], [0.102, 10.034, 11.473], [8.986, 0.697, 15.258], [0.932, 4.655, 10.879], [6.382, 10.398, 5.731], [2.355, 1.893, 7.993], [2.512, 7.366, 10.577], [4.114, 2.332, 9.973], [7.568, 2.182, 11.808], [8.192, 1.866, 5.937], [4.776, 1.256, 11.011], [2.261, 3.598, 6.008], [1.417, 7.578, 9.41], [8.988, 4.465, 5.782], [0.79, 4.959, 14.161], [7.172, 4.964, 11.571], [3.927, 2.402, 23.298], [9.136, 6.024, 17.497], [2.638, 4.155, 23.668], [5.472, 7.606, 17.463], [1.261, 4.154, 22.198], [0.139, 9.405, 21.901], [7.919, 5.898, 21.707], [7.913, 9.399, 21.707], [6.473, 2.388, 17.967], [3.923, 9.402, 23.298], [7.142, 7.742, 16.002], [5.392, 5.903, 21.9], [5.078, 7.652, 23.719], [4.26, 9.146, 18.314], [2.665, 9.403, 21.715], [2.494, 2.357, 16.2], [3.752, 4.021, 16.69], [10.131, 4.116, 17.519], [0.816, 0.844, 16.359], [7.883, 7.651, 23.659], [6.671, 0.642, 19.964], [9.194, 0.713, 19.876], [1.26, 7.655, 22.2], [9.278, 7.691, 19.499], [2.632, 0.653, 23.669], [2.732, 9.505, 19.61], [1.89, 7.611, 19.989], [3.929, 5.902, 23.296], [1.251, 2.621, 18.06], [6.512, 4.154, 22.193], [2.105, 5.906, 14.501], [10.324, 7.655, 23.723], [5.079, 4.153, 23.72], [2.635, 7.655, 23.671], [3.446, 1.043, 15.158], [1.487, 4.099, 20.152], [9.172, 9.402, 23.29], [2.669, 5.906, 21.714], [0.141, 2.405, 21.902], [5.388, 9.405, 21.903], [3.687, 1.728, 17.807], [9.174, 2.404, 23.291], [5.282, 0.544, 18.396], [0.135, 0.782, 18.398], [5.075, 0.654, 23.722], [2.743, 2.42, 19.597], [7.882, 0.655, 23.655], [10.322, 0.654, 23.719], [7.89, 9.576, 16.181], [6.697, 9.408, 17.954], [7.885, 4.156, 23.668], [6.779, 7.659, 20.021], [6.505, 0.654, 22.19], [7.916, 2.412, 21.707], [8.048, 9.39, 19.605], [0.144, 5.906, 21.907], [10.326, 4.152, 23.721], [9.165, 9.738, 17.838], [1.258, 0.654, 22.198], [9.173, 5.902, 23.293], [9.914, 8.958, 15.604], [9.193, 4.189, 19.314], [6.508, 7.654, 22.189], [3.984, 6.312, 18.217], [2.568, 5.701, 19.579], [1.325, 9.598, 18.237], [1.454, 0.755, 20.053], [2.667, 2.4, 21.716], [7.97, 5.964, 19.439], [5.389, 2.405, 21.902], [7.966, 2.436, 19.518], [6.746, 4.177, 19.995], [9.903, 5.702, 14.589], [8.518, 1.016, 12.384], [1.359, 5.545, 17.823], [7.765, 2.173, 16.046], [2.878, 5.721, 16.396], [5.305, 4.238, 18.222], [5.719, 0.283, 10.075], [0.071, 7.803, 17.7], [6.536, 5.884, 17.933], [5.037, 1.38, 14.184], [8.191, 5.862, 15.596], [6.15, 5.399, 14.71], [4.012, 0.664, 19.961], [9.157, 2.16, 17.767], [4.328, 3.31, 14.075], [1.852, 10.068, 12.326], [6.406, 0.472, 15.817], [3.955, 4.056, 19.62], [4.457, 6.784, 13.709], [4.304, 7.286, 15.823]]}, "structure_after_r2SCAN": {"cell_angstrom": [10.5, 10.5, 29.0], "elements": "O O O O O O O O Si O Si O O O Si O Si O O Si O Si O O Si Si Si O O O Si O O O Si O Si O O O Si O O O O O O O O Si Si Si Si O Si O O O O Si O O Si O Si O Si O O O Si Si Hf O O Hf Hf O O O O Hf O O O O O Hf O Hf O O O O Hf O O Hf O Hf O Hf O O O O O O Hf O O O O Hf Hf Hf O Hf O O Hf O O O Hf O Hf O O O Hf Hf O O Hf O Hf O O O Hf O Hf O O O O Sc Sc Sc O Bi O Sc Sc O O O O Sc O O Bi O", "tags": "00101010110110110010100000011110010101010110100010100010111100111010101121212222121221211112112121121212221122221211212211212212212211211112121111111111111111111111", "positions_angstrom": [[5.346, 7.885, 5.596], [6.791, 5.822, 5.997], [6.392, 8.041, 10.113], [0.037, 2.566, 6.812], [7.254, 6.372, 12.071], [3.437, 4.273, 8.231], [5.841, 2.821, 14.236], [1.665, 0.792, 5.844], [4.982, 3.976, 13.452], [8.232, 10.073, 10.108], [1.586, 2.216, 6.606], [7.216, 4.914, 9.932], [2.306, 8.318, 11.883], [2.336, 8.826, 7.342], [7.15, 0.563, 9.532], [1.694, 3.442, 10.041], [7.77, 0.373, 6.445], [4.191, 5.452, 5.973], [7.763, 3.623, 12.182], [1.474, 7.513, 7.819], [7.358, 2.063, 10.121], [8.383, 5.905, 6.266], [7.542, 0.557, 8.04], [5.347, 9.317, 7.793], [9.937, 8.491, 6.056], [5.214, 8.133, 8.907], [2.143, 9.734, 5.981], [0.351, 4.36, 12.301], [-0.101, 10.038, 13.382], [3.876, 7.866, 9.864], [9.129, 10.105, 11.454], [5.153, 6.782, 7.992], [8.458, 3.424, 8.132], [3.599, 0.506, 11.842], [2.932, 2.97, 9.046], [5.833, 1.62, 12.041], [5.375, 6.476, 6.395], [5.86, 8.414, 12.832], [8.534, 5.994, 7.891], [2.058, 5.829, 10.95], [9.028, 3.075, 6.634], [7.948, 3.802, 15.601], [9.958, 4.904, 9.885], [8.937, 9.77, 6.146], [0.316, 3.651, 14.982], [9.098, 7.178, 5.52], [3.725, 9.862, 5.54], [1.899, 6.135, 7.039], [8.361, 8.755, 12.078], [8.52, 4.809, 9.002], [6.971, 7.97, 11.683], [2.922, 4.879, 6.8], [5.168, 9.394, 6.164], [10.449, 7.977, 7.511], [9.59, 10.25, 14.712], [0.84, 8.941, 5.277], [5.398, 4.483, 11.916], [0.157, 10.2, 10.91], [8.088, 0.495, 14.768], [0.867, 4.664, 10.771], [6.382, 10.398, 5.731], [2.355, 1.893, 7.993], [2.452, 7.392, 10.567], [4.113, 2.321, 9.934], [7.436, 2.091, 11.732], [8.192, 1.866, 5.937], [4.709, 1.15, 10.872], [2.261, 3.598, 6.008], [1.379, 7.562, 9.398], [8.988, 4.465, 5.782], [0.197, 4.92, 13.844], [6.928, 4.885, 11.509], [3.119, 2.213, 22.681], [8.493, 5.808, 16.98], [1.83, 3.966, 23.051], [4.921, 7.395, 17.247], [0.454, 3.965, 21.582], [-0.668, 9.216, 21.285], [7.111, 5.708, 21.091], [7.106, 9.21, 21.09], [5.736, 2.214, 17.427], [3.116, 9.213, 22.682], [6.471, 7.488, 15.666], [4.585, 5.714, 21.284], [4.27, 7.463, 23.103], [3.558, 8.941, 17.858], [1.858, 9.214, 21.099], [1.723, 2.191, 15.596], [3.06, 3.821, 16.119], [9.474, 3.928, 16.93], [-0.035, 0.672, 15.738], [7.076, 7.462, 23.043], [5.892, 0.462, 19.385], [8.438, 0.532, 19.325], [0.453, 7.466, 21.583], [8.472, 7.522, 18.93], [1.825, 0.464, 23.053], [1.964, 9.326, 19.004], [1.102, 7.43, 19.37], [3.122, 5.713, 22.679], [0.516, 2.41, 17.452], [5.705, 3.965, 21.576], [1.462, 5.883, 14.19], [9.516, 7.466, 23.107], [4.272, 3.964, 23.104], [1.828, 7.466, 23.055], [2.412, 0.93, 14.237], [0.705, 3.91, 19.532], [8.364, 9.213, 22.674], [1.861, 5.717, 21.098], [-0.666, 2.216, 21.285], [4.58, 9.216, 21.286], [2.91, 1.448, 17.1], [8.366, 2.214, 22.675], [4.527, 0.357, 17.78], [-0.633, 0.589, 17.802], [4.268, 0.465, 23.106], [1.982, 2.209, 18.981], [7.074, 0.466, 23.039], [9.514, 0.464, 23.103], [7.033, 9.384, 15.633], [5.962, 9.306, 17.414], [7.077, 3.967, 23.052], [5.886, 7.444, 19.245], [5.697, 0.465, 21.574], [7.108, 2.222, 21.091], [7.311, 9.257, 19.015], [-0.663, 5.716, 21.29], [9.519, 3.963, 23.105], [8.398, 9.599, 17.282], [0.451, 0.465, 21.581], [8.366, 5.712, 22.677], [9.022, 8.737, 15.126], [8.452, 3.987, 18.761], [5.7, 7.465, 21.573], [3.39, 6.071, 17.797], [1.825, 5.497, 19.0], [0.619, 9.448, 17.574], [0.662, 0.56, 19.453], [1.86, 2.211, 21.1], [7.289, 5.713, 18.853], [4.582, 2.216, 21.286], [7.218, 2.266, 18.964], [5.98, 3.98, 19.433], [9.29, 5.644, 14.198], [8.533, 1.009, 12.191], [0.727, 5.407, 17.239], [6.988, 2.046, 15.641], [2.355, 5.646, 15.904], [4.573, 4.042, 17.659], [5.6, 0.178, 9.93], [-0.662, 7.625, 17.115], [5.921, 5.55, 17.336], [4.318, 1.302, 13.756], [7.528, 5.695, 15.108], [5.344, 5.352, 14.282], [3.225, 0.529, 19.342], [8.422, 2.0, 17.231], [3.57, 3.229, 13.39], [1.602, 10.162, 12.239], [5.478, 0.316, 15.382], [3.186, 3.807, 19.035], [4.227, 7.088, 13.434], [3.747, 7.272, 15.505]]}, "run_times": ["melt and quench of 2 cells with the learned potential PET-MAD, 64 runs (164 atoms): 3,296 to 5,388 s each on 4 vCPUs (AMD EPYC).", "r²SCAN relaxation, 126 runs (164 atoms): 92 to 1,962 s each on 16 vCPUs (AMD EPYC, Intel Xeon).", "HSE06 single point, 4 runs (164 atoms): 405 to 858 s each on 16 vCPUs (AMD EPYC, Intel Xeon)."]}